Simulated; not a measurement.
{"material": "amorphous SiO₂/largely crystalline HfO₂ with an oxide layer of 75% Li and 25% Sr", "family": "dipole layers between amorphous silica and largely crystalline hafnia", "design": {"dopant": "Sr", "codopant": "Li", "share": 75}, "added_cations_1e14_per_cm2": {"Li": 5.44, "Sr": 1.81}, "method": "Learned potentials made this structure. NEP89 quenched the two films, and PET-MAD relaxed them, and then, with every mass set to 25 u, melted the middle of the stack at 5000 K, held it at 3200 K for 4.5 ps, cooled it to 1400 K in 9 ps and then to 100 K, and relaxed it. r²SCAN at 500 eV (PAW, Γ point, dipole correction) then relaxed it for up to 12 steps, towards 0.12 eV/Å. Atoms tagged 0 stayed where the potentials put them, and those tagged 2 moved as one body. The undoped stacks' and crystalline oxides' values were calculated beforehand in the DFT code, with the same PAW files. A threshold shift is the vacuum step of a blank, which is the same stack with a layer of HfO₂, less this stack's.", "check_against_measurements": "This method missed its check: for six elements, differences between mean shifts were 0.32 V off, where 0.25 was allowed and predicting no change gives 0.44. That supports a large change's direction, and not its size. The other quantities are unchecked. No measured shift was compared for Li. Measured with Sr alone, in other stacks: the most negative of five caps of unknown dose (Kirsch et al., Applied Physics Letters, 2008), whose shifts were 0.25 to 0.6 V in size (Sivasubramani et al., VLSI Symposium 2007).", "limits": "There is no silicon channel, gate metal or fixed charge, and the layer was put at the interface by hand. The potentials have no explicit long-range electrostatics. PET-MAD's energies favour large dipoles more than r²SCAN's do, so it probably exaggerates differences between layers. The slab's free faces can set its gap. The melt's height is fixed by an assumed volume for each oxide, which the added thickness mostly repeats.", "note": "This is one small glass. Its step scatters from glass to glass by 0.6 to 1.2 V, depending on the layer, so only the mean of many is a prediction. A state's shares are as the DFT code divides it among the atoms, and another division would give other shares.", "zero_of_the_shifts": "The blank only adds HfO₂ to HfO₂, which should shift nothing, yet its vacuum step lies 0.26 ± 0.05 V from that of the stack with no layer, for an unknown cause. So the zero of these shifts is unsure by about that much, and those from the blank were mostly more negative than the measured ones.", "threshold_shift_of_all_cells_V": {"mean": -1.035, "standard_error": 0.076, "cells": 128, "mean_from_the_stack_with_no_layer": -0.77}, "r2SCAN": {"vacuum_step_hafnia_less_silica_eV": -0.346, "slab_gap_eV": 4.357, "highest_filled_state_shares": {"O": 0.95, "Si": 0.0, "Hf": 0.04, "Sr": 0.0, "Li": 0.0}, "lowest_empty_state_shares": {"O": 0.5, "Si": 0.05, "Hf": 0.39, "Sr": 0.03, "Li": 0.03}, "threshold_shift_V": -1.344, "largest_force_left_eV_per_angstrom": 0.278, "dopants": {"Li": {"effective_coordination_number": 3.21, "oxygen_bond_angstrom": 1.98, "share_of_its_oxygens_on_Si": 0.67, "share_of_its_oxygens_on_Hf": 0.4}, "Sr": {"effective_coordination_number": 5.18, "oxygen_bond_angstrom": 2.519, "share_of_its_oxygens_on_Si": 0.56, "share_of_its_oxygens_on_Hf": 0.44}}, "Si_O_Si_bridges": 42, "oxygens_on_one_Si": 12, "O_O_bonds": 0}, "structure_from_the_learned_potentials": {"cell_angstrom": [10.5, 10.5, 28.0], "elements": "O O O O O O O O O Si O O Si Si O Si Si Si O O O O O O O Si O O O O O Si O O O O O O O O O O Si Si Si O Si O O O Si O O O Si Si O O Si Si Si O Si O Si Si O O Si O Si Si O Hf O O O O O O O Hf Hf O O O Hf Hf O Hf O O O Hf Hf O Hf O O O Hf O O O O O O Hf O O O O Hf O O Hf O Hf Hf O O O O Hf O Hf O O O O O Hf O Hf Hf O Hf Hf O Hf O Hf O O Sr Li O O Sr O Li Li Li O O Li Li", "tags": "1001000100101011101011011101100011011110001100100000001011101111101100002221211212211121211222111111121212112122211111221221121112222212212221221111111111111", "positions_angstrom": [[0.579, 9.461, 15.032], [7.977, 2.748, 7.006], [0.426, 9.484, 7.588], [0.185, 6.124, 12.057], [2.584, 2.646, 5.878], [4.185, 0.449, 6.34], [9.515, 9.741, 5.402], [1.63, 5.659, 10.011], [2.039, 4.202, 7.905], [7.746, 1.691, 8.202], [2.648, 9.547, 9.563], [6.371, 1.012, 7.745], [2.674, 0.751, 9.533], [0.568, 9.525, 5.962], [6.024, 4.464, 13.689], [5.265, 4.964, 9.813], [1.69, 5.581, 11.633], [9.56, 9.828, 8.376], [7.572, 3.731, 11.687], [1.297, 8.131, 5.464], [8.632, 6.169, 10.234], [1.916, 1.366, 10.761], [8.597, 4.931, 5.764], [0.259, 10.032, 12.403], [7.442, 2.175, 9.706], [7.092, 0.616, 12.96], [0.085, 3.268, 6.376], [6.188, 10.08, 13.755], [5.36, 6.009, 11.044], [8.351, 9.051, 7.621], [9.152, 0.88, 8.206], [5.559, 10.349, 6.998], [1.96, 4.14, 12.246], [8.997, 8.121, 12.055], [2.138, 6.81, 7.64], [8.058, 1.455, 13.921], [9.747, 9.498, 9.956], [6.126, 1.577, 12.016], [8.05, 6.008, 12.78], [9.245, 4.48, 8.348], [2.243, 1.184, 8.031], [7.773, 6.522, 7.716], [9.167, 6.548, 11.709], [4.475, 7.17, 11.802], [9.147, 3.828, 6.84], [1.614, 5.299, 5.582], [5.042, 3.593, 14.73], [8.038, 7.598, 5.379], [1.598, 0.23, 5.629], [6.657, 4.666, 8.975], [1.607, 3.85, 6.386], [4.051, 5.562, 8.898], [10.165, 6.702, 6.744], [6.602, 9.758, 5.858], [6.554, 2.693, 10.941], [1.216, 6.734, 6.305], [2.614, 10.075, 13.495], [5.004, 7.463, 13.266], [4.316, 9.511, 9.598], [2.69, 1.112, 6.461], [7.541, 4.484, 13.125], [2.873, 6.708, 12.016], [9.445, 9.612, 11.552], [4.656, 8.465, 10.78], [1.082, 0.015, 13.854], [8.066, 5.465, 8.896], [5.126, 3.478, 10.54], [4.336, 0.662, 9.812], [8.619, 6.443, 6.343], [5.19, 9.317, 8.23], [2.451, 5.576, 8.653], [8.099, 9.102, 6.009], [5.534, 3.942, 20.804], [4.064, 7.443, 22.191], [2.768, 2.196, 22.566], [7.084, 4.206, 16.894], [5.21, 9.192, 22.617], [6.898, 5.779, 18.929], [9.111, 1.346, 16.636], [8.063, 3.944, 20.614], [4.589, 4.697, 15.847], [6.65, 5.692, 21.095], [1.399, 2.196, 21.091], [1.667, 2.22, 19.006], [9.712, 7.293, 16.846], [1.662, 3.925, 17.01], [1.401, 9.194, 21.089], [0.345, 5.647, 17.383], [10.462, 2.192, 22.618], [2.988, 0.377, 18.334], [6.929, 7.502, 16.832], [2.769, 9.197, 22.564], [2.767, 5.698, 22.565], [4.064, 0.442, 22.194], [8.239, 3.962, 18.543], [3.983, 10.269, 16.634], [3.028, 3.807, 18.512], [4.437, 7.469, 16.865], [0.912, 1.598, 13.987], [4.046, 2.162, 18.166], [5.554, 9.2, 17.403], [2.814, 7.444, 20.607], [1.658, 9.037, 18.8], [5.208, 5.692, 22.616], [9.37, 9.376, 18.228], [8.018, 5.695, 22.57], [6.949, 2.266, 18.939], [7.982, 2.613, 15.501], [0.284, 3.945, 20.805], [6.947, 9.121, 18.988], [0.285, 7.445, 20.804], [10.462, 9.194, 22.617], [9.314, 7.444, 22.197], [6.722, 0.297, 17.056], [9.502, 2.257, 18.913], [5.704, 5.749, 17.191], [1.734, 7.306, 16.842], [0.467, 9.024, 17.021], [4.062, 3.942, 22.195], [8.064, 0.444, 20.612], [9.431, 5.714, 18.798], [8.02, 2.196, 22.571], [8.065, 7.443, 20.612], [0.317, 2.274, 17.42], [1.65, 5.738, 18.949], [6.651, 2.194, 21.096], [4.199, 9.161, 18.896], [5.964, 2.429, 15.412], [1.292, 0.481, 17.149], [2.813, 0.444, 20.608], [5.536, 0.444, 20.804], [9.316, 0.443, 22.195], [0.285, 0.444, 20.8], [1.399, 5.696, 21.091], [3.056, 7.404, 18.472], [5.21, 2.193, 22.621], [6.652, 9.194, 21.094], [8.137, 0.588, 18.437], [5.538, 7.443, 20.803], [9.314, 3.943, 22.198], [8.019, 9.196, 22.569], [8.299, 7.5, 18.421], [2.811, 3.944, 20.61], [10.461, 5.694, 22.619], [7.175, 7.986, 14.12], [3.645, 3.104, 12.063], [8.574, 4.039, 14.257], [8.13, 10.476, 11.836], [3.118, 8.067, 14.746], [9.652, 3.964, 16.896], [2.046, 3.09, 14.131], [5.666, 1.912, 17.303], [2.093, 10.029, 11.612], [3.871, 2.838, 13.951], [4.186, 5.517, 18.518], [4.267, 0.722, 14.274], [1.019, 2.356, 12.048]]}, "structure_after_r2SCAN": {"cell_angstrom": [10.5, 10.5, 28.0], "elements": "O O O O O O O O O Si O O Si Si O Si Si Si O O O O O O O Si O O O O O Si O O O O O O O O O O Si Si Si O Si O O O Si O O O Si Si O O Si Si Si O Si O Si Si O O Si O Si Si O Hf O O O O O O O Hf Hf O O O Hf Hf O Hf O O O Hf Hf O Hf O O O Hf O O O O O O Hf O O O O Hf O O Hf O Hf Hf O O O O Hf O Hf O O O O O Hf O Hf Hf O Hf Hf O Hf O Hf O O Sr Li O O Sr O Li Li Li O O Li Li", "tags": "1001000100101011101011011101100011011110001100100000001011101111101100002221211212211121211222111111121212112122211111221221121112222212212221221111111111111", "positions_angstrom": [[0.229, 9.508, 14.746], [7.977, 2.748, 7.006], [0.426, 9.484, 7.588], [0.236, 6.11, 12.058], [2.584, 2.646, 5.878], [4.185, 0.449, 6.34], [9.515, 9.741, 5.402], [1.618, 5.669, 9.994], [2.039, 4.202, 7.905], [7.746, 1.691, 8.202], [2.634, 9.601, 9.593], [6.371, 1.012, 7.745], [2.726, 0.8, 9.529], [0.568, 9.525, 5.962], [6.067, 4.626, 13.854], [5.251, 4.922, 9.769], [1.723, 5.563, 11.612], [9.56, 9.828, 8.376], [7.277, 3.843, 11.592], [1.297, 8.131, 5.464], [8.648, 6.164, 10.243], [1.994, 1.498, 10.73], [8.597, 4.931, 5.764], [-0.119, 10.458, 12.278], [7.451, 2.17, 9.709], [6.816, 0.394, 12.713], [0.085, 3.268, 6.376], [5.815, 10.004, 13.564], [5.406, 5.93, 11.008], [8.351, 9.051, 7.621], [9.152, 0.88, 8.206], [5.559, 10.349, 6.998], [1.916, 4.1, 12.181], [9.138, 8.107, 12.068], [2.138, 6.81, 7.64], [8.008, 0.928, 13.646], [9.722, 9.472, 9.935], [6.017, 1.558, 11.902], [8.152, 5.954, 12.813], [9.245, 4.48, 8.348], [2.243, 1.184, 8.031], [7.773, 6.522, 7.716], [9.228, 6.525, 11.712], [4.532, 7.099, 11.73], [9.147, 3.828, 6.84], [1.614, 5.299, 5.582], [5.037, 3.522, 14.598], [8.038, 7.598, 5.379], [1.598, 0.23, 5.629], [6.657, 4.666, 8.975], [1.607, 3.85, 6.386], [4.051, 5.562, 8.898], [10.165, 6.702, 6.744], [6.602, 9.758, 5.858], [6.429, 2.684, 10.844], [1.216, 6.734, 6.305], [2.265, 10.196, 13.234], [5.145, 7.398, 13.148], [4.303, 9.501, 9.591], [2.69, 1.112, 6.461], [7.485, 4.468, 13.065], [2.938, 6.65, 11.974], [9.249, 9.629, 11.479], [4.656, 8.394, 10.701], [0.812, 0.161, 13.758], [8.066, 5.465, 8.896], [5.006, 3.401, 10.358], [4.376, 0.656, 9.779], [8.619, 6.443, 6.343], [5.19, 9.317, 8.23], [2.451, 5.576, 8.653], [8.099, 9.102, 6.009], [5.787, 3.892, 20.287], [4.317, 7.392, 21.674], [3.022, 2.145, 22.049], [7.247, 4.022, 16.477], [5.464, 9.142, 22.1], [7.155, 5.734, 18.422], [9.332, 1.176, 16.183], [8.317, 3.893, 20.097], [4.569, 4.322, 15.951], [6.904, 5.642, 20.578], [1.653, 2.145, 20.574], [1.891, 2.215, 18.403], [9.923, 7.222, 16.382], [1.904, 3.865, 16.353], [1.654, 9.144, 20.572], [0.57, 5.586, 16.87], [10.715, 2.142, 22.101], [3.197, 0.359, 17.881], [7.167, 7.442, 16.37], [3.022, 9.146, 22.047], [3.021, 5.648, 22.048], [4.317, 0.392, 21.677], [8.543, 3.863, 18.034], [4.213, 10.252, 16.142], [3.301, 3.793, 17.879], [4.699, 7.423, 16.41], [0.777, 1.721, 14.215], [4.294, 2.085, 17.783], [5.785, 9.174, 16.946], [3.067, 7.394, 20.09], [1.899, 9.002, 18.365], [5.462, 5.641, 22.1], [9.606, 9.27, 17.878], [8.272, 5.645, 22.053], [7.215, 2.178, 18.46], [7.969, 2.183, 15.142], [0.537, 3.894, 20.288], [7.174, 9.09, 18.473], [0.538, 7.394, 20.287], [10.716, 9.144, 22.1], [9.568, 7.393, 21.68], [6.974, 0.309, 16.533], [9.766, 2.168, 18.335], [5.937, 5.666, 16.802], [1.97, 7.339, 16.345], [0.637, 8.96, 16.638], [4.316, 3.891, 21.678], [8.317, 0.393, 20.095], [9.685, 5.649, 18.315], [8.273, 2.145, 22.054], [8.319, 7.392, 20.095], [0.582, 2.194, 16.739], [1.91, 5.653, 18.392], [6.904, 2.144, 20.58], [4.436, 9.141, 18.403], [5.944, 2.236, 15.028], [1.562, 0.362, 16.641], [3.067, 0.394, 20.091], [5.789, 0.394, 20.287], [9.57, 0.392, 21.678], [0.538, 0.393, 20.283], [1.652, 5.645, 20.574], [3.295, 7.361, 17.984], [5.464, 2.142, 22.104], [6.905, 9.143, 20.577], [8.417, 0.521, 17.98], [5.791, 7.392, 20.286], [9.567, 3.893, 21.681], [8.273, 9.146, 22.052], [8.54, 7.417, 17.947], [3.064, 3.894, 20.093], [10.714, 5.644, 22.102], [7.317, 8.061, 13.949], [3.411, 2.827, 11.87], [8.538, 3.609, 13.88], [7.71, 10.096, 11.558], [3.401, 8.464, 14.424], [9.906, 3.931, 16.421], [2.089, 3.26, 14.156], [5.93, 1.956, 17.064], [1.762, 10.147, 11.466], [3.868, 2.921, 13.726], [4.457, 5.551, 18.167], [4.63, 0.839, 14.513], [0.881, 2.47, 11.947]]}, "run_times": ["melt and quench of 2 cells with the learned potential PET-MAD, 64 runs (157 atoms): 3,216 to 5,076 s each on 4 vCPUs (AMD EPYC).", "r²SCAN relaxation, 128 runs (157 atoms): 80 to 782 s each on 16 vCPUs (AMD EPYC, Intel Xeon).", "HSE06 single point, 4 runs (157 atoms): 375 to 654 s each on 16 vCPUs (AMD EPYC)."]}